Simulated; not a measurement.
{"material": "amorphous Si₇₆Al₁₆B₈ oxide", "family": "silicate glasses and oxynitrides", "design": {"base": "Si", "second": "Al", "second_percent": 16, "third": "B", "third_percent": 8, "fourth": null, "fourth_percent": 0, "nitrogen": 0}, "nominal_atomic_percent": {"Al": 5.56, "B": 2.78, "O": 65.28, "Si": 26.39}, "method": "One cell of this glass, which learned potentials quenched from the melt and DFT then relaxed. One cell's values scatter about the glass's. Springs kept the hot anions from pairing. So fast a quench leaves more disorder than a real glass has, and the composition may really crystallise or unmix. VASP then calculated the cells in r²SCAN+rVV10 at one k-point, without spin. A cell counts as relaxed if no force is over 0.15 eV/Å. A learned potential proposes how the ions follow a strain or a field, and directions in which it slides are pinned. That can leave one cell's modulus a fifth too high. The moduli are Voigt's averages, an upper bound. Neighbours are counted within 1.32 times the cation's usual distance to its three nearest anions, and their means are over the cations. The mean bond length averages each kind of bond's median. The formation energy is from the elements' crystals and molecules, whose runs had their own cutoff and k-meshes, with no correction. The electrons' responses are plain r²SCAN's. The spectrum is of independent electrons on a finer mesh, with the empty bands raised by HSE06's shift. Tauc's line is fitted where α is 30,000 to 200,000 per cm, and no gap is given where it ends well below the cells' lowest transitions. The index is at 633 nm, from ε∞ in a finite field, with that spectrum's dispersion.", "check_against_measurements": {"summary": "Against measurements on dense films and bulk glasses of oxides and oxynitrides, this method's mean error, and its root-mean-square error in a change, were: density 1% low and 5% (45 cases); Young's modulus 18% low and 21% (29 cases); index 1% high and 3% (34 cases); dielectric constant κ 3% low and 37% (76 cases); Tauc gap 13% low and 23% (31 cases, and 1 with no value). Over amorphous materials of all sorts, they were 1% high and 2% for 50 bond lengths, and 1% high and 13% for 53 coordination numbers. No formation energy or thermal conductivity was compared.", "properties": {"density": {"bar": "met", "least_change_taken_as_resolved": "12%"}, "Young's modulus": {"bar": "missed, with an error in a change of 21% (23% among films), against a bar of 11% and 64% for predicting no change", "least_change_taken_as_resolved": "26%"}, "refractive index": {"bar": "missed, with an error in a change of 4.1% among films, against a bar of 3.5% and 19% for predicting no change", "least_change_taken_as_resolved": "7%"}, "dielectric constant κ": {"bar": "missed, with an error in a change of 37% (45% among films), against a bar of 15% and 90% for predicting no change", "least_change_taken_as_resolved": "57%"}, "Tauc gap": {"bar": "missed, with an error in a change of 23%, against a bar of 9% and 39% for predicting no change", "least_change_taken_as_resolved": "26%"}, "mean bond length": {"bar": "missed, with an error in a change of 2.7% among films, against a bar of 2% and 22% for predicting no change", "least_change_taken_as_resolved": "4%"}, "mean coordination number": {"bar": "missed, with an error in a change of 13% (15% among films), against a bar of 10% and 69% for predicting no change", "least_change_taken_as_resolved": "17%"}}}, "atoms_in_the_cell": {"Al": 5, "B": 3, "O": 64, "Si": 26}, "density_g_per_cm3": 2.132, "youngs_modulus_gpa": 48.223, "mean_coordination": 3.882, "mean_bond_length_angstrom": 1.614, "formation_energy_ev_per_atom": -2.948, "static_dielectric_constant": 4.011, "refractive_index": 1.455, "tauc_gap_ev": 7.327, "bulk_modulus_gpa": 20.144, "shear_modulus_gpa": 21.899, "electronic_dielectric_constant": 2.094, "hse06_gap_between_levels_at_gamma_ev": 6.281, "failures": [], "structure_from_the_learned_potential": {"cubic_cell_side_angstrom": 11.451, "positions_angstrom": {"Al": [[5.173, 9.983, 1.57], [8.219, 2.505, 1.034], [8.365, 6.394, 3.25], [8.879, 10.461, 5.754], [10.838, 7.575, 9.129]], "B": [[9.966, 8.636, 2.442], [6.084, 3.504, 10.882], [0.592, 7.756, 3.86]], "O": [[5.49, 2.321, 11.145], [4.084, 6.491, 11.149], [9.505, 5.698, 4.312], [8.078, 6.026, 10.258], [4.63, 6.994, 4.798], [4.306, 2.569, 8.545], [6.763, 5.996, 3.529], [3.373, 5.001, 9.115], [11.036, 8.027, 2.942], [5.433, 8.778, 6.633], [6.057, 0.682, 7.857], [9.949, 9.551, 1.46], [3.974, 9.557, 4.549], [10.627, 1.645, 9.064], [8.666, 8.19, 2.943], [9.387, 3.32, 1.967], [6.355, 11.3, 10.881], [6.6, 9.629, 8.834], [1.62, 5.89, 10.836], [0.52, 8.401, 8.157], [2.869, 7.541, 9.005], [10.401, 11.06, 10.766], [8.357, 10.545, 4.083], [1.704, 10.915, 4.986], [8.344, 9.548, 10.821], [11.116, 5.849, 9.16], [8.013, 9.204, 6.604], [2.498, 8.815, 6.554], [2.472, 10.096, 8.867], [9.242, 7.611, 8.502], [4.66, 0.139, 1.253], [6.42, 8.714, 4.171], [7.149, 3.996, 0.297], [8.422, 0.508, 6.535], [9.691, 3.229, 6.4], [6.418, 6.62, 0.778], [0.556, 6.603, 4.567], [1.818, 1.276, 9.219], [5.17, 4.631, 7.224], [0.821, 11.43, 7.316], [6.831, 9.938, 1.95], [10.714, 4.726, 0.051], [0.69, 2.926, 7.36], [6.989, 1.456, 1.579], [11.404, 1.462, 5.315], [5.026, 2.277, 6.037], [10.75, 8.363, 10.711], [4.433, 5.981, 2.345], [7.811, 2.594, 8.09], [4.941, 4.432, 4.534], [8.779, 5.762, 1.479], [10.604, 10.366, 5.602], [0.184, 4.085, 5.0], [6.815, 7.145, 8.077], [0.846, 3.544, 9.908], [8.961, 1.851, 11.095], [11.269, 5.086, 2.568], [4.507, 8.457, 1.335], [7.201, 3.82, 5.831], [1.635, 8.584, 3.975], [8.444, 5.099, 7.834], [5.768, 4.309, 9.855], [3.474, 0.46, 7.288], [8.331, 0.206, 9.176]], "Si": [[0.342, 5.02, 10.315], [0.351, 11.395, 5.765], [9.922, 9.575, 11.273], [7.582, 5.666, 0.259], [5.865, 0.957, 0.555], [2.07, 8.678, 8.139], [2.424, 9.474, 5.073], [8.314, 3.739, 7.016], [9.688, 0.885, 10.096], [0.649, 2.348, 8.872], [6.807, 8.679, 7.504], [11.07, 5.339, 4.177], [7.346, 10.447, 9.961], [7.529, 9.477, 3.297], [4.815, 6.904, 1.056], [5.107, 8.512, 5.087], [4.701, 1.475, 7.413], [2.17, 0.072, 8.191], [8.175, 6.461, 8.656], [5.193, 5.853, 3.793], [11.217, 2.904, 6.021], [4.63, 4.14, 8.663], [2.959, 6.286, 10.013], [10.15, 4.642, 1.523], [7.632, 1.024, 7.774], [5.58, 3.801, 5.874]]}}, "structure_relaxed_by_dft": {"cubic_cell_side_angstrom": 11.438, "positions_angstrom": {"Al": [[5.138, 9.981, 1.608], [8.213, 2.511, 1.029], [8.354, 6.386, 3.255], [8.875, 10.44, 5.753], [10.818, 7.57, 9.094]], "B": [[9.953, 8.621, 2.441], [6.081, 3.509, 10.876], [0.601, 7.745, 3.866]], "O": [[5.482, 2.335, 11.153], [4.082, 6.482, 11.13], [9.499, 5.694, 4.317], [8.087, 6.029, 10.25], [4.612, 6.986, 4.788], [4.324, 2.557, 8.534], [6.752, 5.994, 3.529], [3.37, 4.984, 9.098], [11.01, 8.028, 2.978], [5.408, 8.773, 6.63], [6.057, 0.657, 7.829], [9.945, 9.526, 1.452], [3.981, 9.559, 4.526], [10.612, 1.633, 9.034], [8.644, 8.174, 2.928], [9.397, 3.318, 1.949], [6.349, 11.314, 10.87], [6.569, 9.617, 8.842], [1.616, 5.888, 10.807], [0.524, 8.393, 8.134], [2.876, 7.525, 8.975], [10.378, 11.053, 10.755], [8.36, 10.513, 4.084], [1.706, 10.915, 4.976], [8.326, 9.536, 10.815], [11.102, 5.844, 9.121], [7.987, 9.21, 6.615], [2.511, 8.821, 6.54], [2.471, 10.077, 8.868], [9.224, 7.606, 8.468], [4.649, 0.15, 1.269], [6.419, 8.694, 4.18], [7.151, 4.005, 0.303], [8.442, 0.507, 6.53], [9.694, 3.235, 6.425], [6.41, 6.623, 0.769], [0.578, 6.584, 4.566], [1.818, 1.272, 9.22], [5.18, 4.616, 7.207], [0.823, 11.41, 7.313], [6.805, 9.927, 1.954], [10.69, 4.772, 0.042], [0.714, 2.915, 7.348], [6.994, 1.457, 1.585], [11.37, 1.448, 5.319], [5.02, 2.263, 6.023], [10.73, 8.351, 10.676], [4.429, 5.96, 2.333], [7.793, 2.584, 8.082], [4.931, 4.417, 4.52], [8.769, 5.765, 1.488], [10.6, 10.327, 5.605], [0.188, 4.062, 4.986], [6.789, 7.14, 8.082], [0.818, 3.535, 9.908], [8.932, 1.87, 11.057], [11.262, 5.097, 2.563], [4.499, 8.446, 1.353], [7.203, 3.798, 5.809], [1.644, 8.578, 3.972], [8.408, 5.093, 7.825], [5.775, 4.311, 9.84], [3.467, 0.452, 7.278], [8.315, 0.2, 9.163]], "Si": [[0.334, 5.025, 10.289], [0.348, 11.372, 5.762], [9.908, 9.563, 11.256], [7.58, 5.671, 0.262], [5.855, 0.966, 0.57], [2.076, 8.666, 8.121], [2.433, 9.476, 5.057], [8.3, 3.73, 7.011], [9.668, 0.889, 10.076], [0.647, 2.342, 8.863], [6.778, 8.675, 7.508], [11.064, 5.329, 4.178], [7.323, 10.437, 9.962], [7.518, 9.458, 3.294], [4.806, 6.898, 1.053], [5.098, 8.501, 5.08], [4.702, 1.46, 7.4], [2.169, 0.068, 8.192], [8.157, 6.457, 8.646], [5.181, 5.842, 3.783], [11.21, 2.894, 6.02], [4.638, 4.133, 8.65], [2.962, 6.275, 9.991], [10.146, 4.651, 1.517], [7.632, 1.011, 7.763], [5.579, 3.784, 5.854]]}}, "run_times": ["melt and quench on the learned potential PET-MAD-S 1.6 (with VASP's single points, to correct its pressure), 6 runs (98 atoms): 6,218 to 6,600 s each on 4 vCPUs (AMD EPYC).", "r²SCAN+rVV10 relaxation in VASP, 6 runs (98 atoms): 244 to 621 s each on 16 vCPUs (AMD EPYC, Intel Xeon).", "r²SCAN response to a field in VASP, 4 runs (98 atoms): 1,003 to 1,718 s each on 16 vCPUs (AMD EPYC).", "r²SCAN response to a field in VASP (again, by damped steps, as the Born charges had missed their sum rule), 4 runs (98 atoms): 1,315 to 2,309 s each on 16 vCPUs (AMD EPYC).", "r²SCAN+rVV10 force constants in VASP, 4 runs (98 atoms): 610 to 1,010 s each on 16 vCPUs (AMD EPYC).", "r²SCAN+rVV10 elastic constants in VASP, 6 runs (98 atoms): 589 to 1,717 s each on 16 vCPUs (AMD EPYC, Intel Xeon).", "HSE06 levels in VASP, 4 runs (98 atoms): 133 to 169 s each on 16 vCPUs (AMD EPYC, Intel Xeon).", "r²SCAN optical spectrum in VASP, 4 runs (98 atoms): 427 to 1,000 s each on 16 vCPUs (AMD EPYC)."]}